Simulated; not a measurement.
{"formula": "Na2PmHoSe4", "space_group": "P2/m", "property": "band gap", "method": {"name": "HSE06, without phonons or spin–orbit coupling", "program": "our DFT code", "known_error": "In our tests on six semiconductors with 4f electrons in the core, HSE06's gap was narrower than the measured one, mostly an edge of absorption, by 0.35 eV on average and by up to 0.6."}, "notes": ["Real 4f levels can lie within the gap, and absorb light below it.", "Coordinates of k are in the reciprocal axes of the conventional cell.", "The remaining notes are on the crystal's structure and ground state.", "Pm and Ho are calculated as trivalent, with their 4f electrons held in the core, so those moments and levels are left out. Their PAW files are pslibrary's, regenerated with an added f projector that was set by agreement with VASP."], "values": {"band_gap_eV": 2.54, "gap_type": "direct", "valence_top_at": "Γ", "conduction_bottom_at": "Γ", "least_direct_gap_eV": 2.54}, "structure": {"cell": {"a": 7.192, "b": 4.15, "c": 7.276, "beta": 109.23}, "sites": [["Na", "1a", 0, 0, 0], ["Na", "1e", 0.5, 0.5, 0], ["Pm", "1f", 0, 0.5, 0.5], ["Ho", "1g", 0.5, 0, 0.5], ["Se", "2m", 0.2529, 0, 0.737], ["Se", "2n", 0.2624, 0.5, 0.2667]], "relaxed_in": "r²SCAN+rVV10", "starting_structure": "a calculated one from the Alexandria database"}, "ground_state": {"method": "r²SCAN+rVV10", "program": "our DFT code", "energy_above_hull_meV_per_atom": 4, "band_gap_eV": 2.1, "magnetic_order_without_4f_moments": "none"}, "notes_on_the_results": {"notes": ["The conduction bands are as low at the zone-boundary point k = (0.5, 0.5, −0.5), to within 0.01 eV."]}, "run_times": {"this_property": ["Our DFT code, HSE06 single point with band energies (8 atoms, 48 k-points, bands at 4 k-points): 94 s on 16 vCPUs (Intel Xeon)."]}}